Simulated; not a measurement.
{"formula": "GaCr3TiSe8", "space_group": "R3m", "property": "band gap", "method": {"name": "HSE06, without phonons or spin–orbit coupling", "program": "dft", "known_error": "In our tests on 44 magnetic insulators of 3d metals, HSE06 missed the measured gap, mostly an edge of absorption, by 0.7 eV on average, and was usually too wide."}, "notes": ["Whether the gap is direct is judged in the zone of the magnetic cell, which is twice as large as the crystal's primitive cell and folds its bands.", "HSE06 can open a false gap in a magnetic chalcogenide, pnictide or intermetallic compound of V, Cr, Fe, Co or Ni that is really a metal, or make a real gap far too wide: in one of our tests three times the measured one.", "The remaining notes are on the crystal's structure and ground state.", "r²SCAN can choose the wrong magnetic order, or give one to a crystal that really has none."], "caution": "The crystal's structure or ground state is in some doubt; see the notes after the results.", "structure": {"cell": {"a": 7.411, "c": 17.917}, "sites": [["Ga", "3a", 0, 0, 0], ["Cr", "9b", 0.1587, 0.8413, 0.4576], ["Ti", "3a", 0, 0, 0.6002], ["Se", "3a", 0, 0, 0.3786], ["Se", "3a", 0, 0, 0.8647], ["Se", "9b", 0.153, 0.847, 0.7085], ["Se", "9b", 0.1675, 0.8325, 0.2026]], "relaxed_in": "r²SCAN", "starting_structure": "a guess, made by putting other elements into another crystal's structure, and relaxing or resizing it with learned potentials"}, "values": {"band_gap_eV": 1.14, "gap_type": "direct", "least_direct_gap_eV": 1.14}, "ground_state": {"method": "r²SCAN", "program": "dft", "energy_above_hull_meV_per_atom": 0, "band_gap_eV": 0.78, "magnetic_order": "antiferromagnetic", "kind_of_order_is_decided_in_this_method": false}, "notes_on_the_results": {"notes": ["The remaining notes are on the crystal's structure and ground state.", "The magnetic order is undecided, since the lowest states are too close to rank with confidence.", "The gap depends on the order: in r²SCAN and on the same k-points, another state, with a net moment of 9.0 μB per formula unit, has a gap that is 0.47 eV narrower."]}, "run_times": {"this_property": ["HSE06 single point with band energies (26 atoms, 16 k-points, bands at 2 k-points, spin-polarised): 2.0 min on 32 vCPUs (AMD EPYC).", "PBEsol+U single point (26 atoms, 4 k-points, spin-polarised): 12 s on 4 vCPUs (AMD EPYC).", "HSE06 single point (26 atoms, 16 k-points, spin-polarised): 7.5 min on 16 vCPUs (AMD EPYC).", "Together these used 3.1 vCPU-hours."]}}